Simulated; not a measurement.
{"formula": "BaHgS2", "space_group": "Pmc2_1", "property": "the band gap as a Kohn–Sham gap plus an explicit derivative discontinuity", "method": {"name": "the GLLB-SC potential, starting from the crystal as relaxed in r²SCAN+rVV10", "program": "GPAW 26.7.0", "run_in": "GLLB-SC", "in_general": "Kuisma and colleagues' potential (2010) models exact exchange, and jumps when an electron is added. It runs self-consistently on the ground state's structure, in any antiferromagnetic order, without spin–orbit coupling. Against measured gaps (Tran and Blaha's list, 2017), at measured cells, ours err by 0.35 eV without bias for 29 common s–p semiconductors. They average 0.8 eV too high for 19 wide-gap insulators, and 0.9 too low for four copper(I) compounds. GPAW gives the levels and the discontinuity, and our own scripts find the band edges. Any check in JDFTx uses pseudopotentials from an atomic solver of our own, since it can't read GPAW's files."}, "values": {"band_gap_in_GLLB-SC_in_eV": 2.17, "excess_of_the_least_direct_gap_over_the_band_gap_in_GLLB-SC_in_eV": 0.05}, "structure": {"cell": {"a": 4.218, "b": 14.363, "c": 7.337}, "sites": [["Ba", "2a", 0, 0.1015, 0], ["Ba", "2a", 0, 0.3911, 0.3221], ["Hg", "2b", 0.5, 0.142, 0.5035], ["Hg", "2b", 0.5, 0.3523, 0.8395], ["S", "2a", 0, 0.2234, 0.6155], ["S", "2b", 0.5, 0.0159, 0.2745], ["S", "2b", 0.5, 0.262, 0.1067], ["S", "2b", 0.5, 0.4688, 0.6142]], "relaxed_in": "r²SCAN+rVV10", "starting_structure": "a measured one from the Crystallography Open Database"}, "notes_on_the_results": {"notes": ["Band gap in GLLB-SC, by GPAW, on the structure that r²SCAN+rVV10 gave: 2.17 eV, indirect, from a point near k = (0.05, 0, 0) to the zone-boundary point k = (0, 0.5, 0). At their nearest, the two edges' k-points lie 0.23 Å⁻¹ apart. The least direct gap is 2.23 eV, at the zone-boundary point k = (0, 0.5, 0). Here k is in the reciprocal axes of the conventional cell.", "The Kohn–Sham levels lie 1.48 eV apart, and the derivative discontinuity raises the empty ones by 0.69 eV.", "Band gap in r²SCAN+rVV10 itself, by our DFT code in the ground state: 1.44 eV, indirect, from a point near k = (0.05, 0, 0) to the zone-boundary point k = (0, 0.5, 0)."]}, "run_times": {"this_calculation": ["GPAW, GLLB-SC ground state and band-edge search (16 atoms, 24 k-points): 6.7 min on 16 vCPUs (Intel Xeon)."]}}